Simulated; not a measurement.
{"formula": "HfTa5C4", "space_group": "C2/m", "property": "Bader charges", "method": {"name": "r²SCAN, with Bader's analysis of the density", "program": "our DFT code", "known_error": "In our tests on over 100 crystals, our DFT code's and VASP's mean charges of an element differed by 0.01 e in the median, and by about 0.3 e at most, in perchlorates, where our DFT code's match a calculation with all the electrons."}, "notes": ["Sites are numbered by element in the order of the structure's list, and are given only where an element's atoms differ by 0.05 e or more.", "A Bader charge is not an oxidation state: in a salt it's usually smaller, and in an alloy it also counts how the atoms share the space.", "Our own script averages the atoms' charges, and gives any maximum of the density on a bond between two like atoms of a non-metal or metalloid to those atoms.", "Electrons between the atoms, as in an electride, count as an atom's unless the density has a maximum there.", "The values leave out spin–orbit coupling."], "structure": {"cell": {"a": 13.739, "b": 3.132, "c": 6.286, "beta": 103.97}, "sites": [["Hf", "2a", 0, 0, 0], ["Ta", "2c", 0, 0, 0.5], ["Ta", "4i", 0.332, 0, 0.672], ["Ta", "4i", 0.3347, 0, 0.1577], ["C", "4i", 0.169, 0, 0.086], ["C", "4i", 0.496, 0, 0.7401]], "relaxed_in": "r²SCAN", "starting_structure": "a calculated one from the Alexandria database"}, "values": {"mean_charges_e": {"Hf": 1.98, "Ta": 1.24, "C": -2.05}, "charges_of_unlike_sites_e": {"Ta1": 1.31, "Ta2": 1.09, "Ta3": 1.36}, "mean_basin_volumes_Å3": {"Hf": 10.3, "Ta": 14.9, "C": 11.6}}, "ground_state": {"method": "r²SCAN", "program": "our DFT code", "energy_above_hull_meV_per_atom": 107, "magnetic_order": "none"}, "run_times": {"this_property": ["Our DFT code, r²SCAN single point with Bader charges (10 atoms, 756 k-points): 17 s on 16 vCPUs (AMD EPYC)."]}}